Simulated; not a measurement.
{"formula": "YCo3B2", "space_group": "P6/mmm", "property": "sound speeds, the Debye temperature, and rough estimates of the thermal conductivity", "method": {"name": "Christoffel's equation for sound, starting from the crystal as relaxed in RPBE", "program": "dft", "run_in": "RPBE", "by_quantity": ["Debye temperature, longitudinal speed of sound, transverse speed of sound: RPBE, from the elastic constants"], "in_general": "The elastic constants, from strained cells in the ground state's own method, give the speeds and the Debye temperature. Cahill's model gives the conductivity of a glass, and Slack's formula a rough one for the crystal, with no scattering calculated and the anharmonicity guessed from Poisson's ratio. In our test on 51 measured crystals, with r²SCAN's elastic constants, Slack's was typically off by a factor of 2.6, either way. The ground state's own program gives the stresses. Our own scripts fit the elastic constants to them, and apply the published formulas."}, "structure": {"cell": {"a": 5.041, "c": 3.032}, "sites": [["Y", "1a", 0, 0, 0], ["Co", "3g", 0.5, 0, 0.5], ["B", "2c", "1/3", "2/3", 0]], "relaxed_in": "RPBE", "starting_structure": "a measured one from the Crystallography Open Database"}, "values": {"longitudinal_sound_speed_of_a_polycrystal_in_km/s": 7.04, "shear_sound_speed_of_a_polycrystal_in_km/s": 4.09, "Debye_mean_of_the_sound_speeds_in_km/s": 4.53, "highest_sound_speed_in_any_direction_in_km/s": 7.19, "lowest_sound_speed_in_any_direction_in_km/s": 3.65, "acoustic_impedance_of_a_polycrystal_in_MRayl": 50.4, "Debye_temperature_from_the_elastic_constants_in_K": 604, "least_lattice_thermal_conductivity_at_300_K_by_Cahill's_model_in_W/(m_K)": 1.35, "lattice_thermal_conductivity_at_300_K_by_Slack's_formula_in_W/(m_K)": null}, "notes_on_the_results": {"notes": ["Sound, from the elastic constants by the DFT code's RPBE: in a polycrystal 7.04 km/s lengthwise and 4.09 in shear, from a bulk modulus of 195 GPa, a shear modulus of 120 GPa and a density of 7.15 g/cm³. Its acoustic impedance is 50.4 MRayl.", "The three waves' speeds in km/s are 7.14, 4.39 and 4.19 along a; 6.45, 4.19 and 4.19 along c. Over all directions they range from 3.65 to 7.19.", "Debye temperature: 604 K, from a mean speed of 4.53 km/s, which is over the single crystal's directions and weights the slowest waves most.", "Cahill's model gives 1.35 W/(m K) at 300 K for the conductivity that its lattice would have as a glass, which is roughly the least that it could have.", "In RPBE it is a metal, whose electrons carry and scatter heat, so Slack's estimate is left out."]}, "run_times": {"this_calculation": ["RPBE relaxation in a fixed cell for the elastic constants, 4 runs (6 atoms, 4,312 k-points): from 2 s (1 step) to 56 s (3 steps) on 16 vCPUs, summing to 91 s."]}}